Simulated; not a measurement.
{"material": "amorphous SiO₂/largely crystalline HfO₂ with an oxide layer of 75% Gd and 25% V", "family": "dipole layers between amorphous silica and largely crystalline hafnia", "design": {"dopant": "V", "codopant": "Gd", "share": 75}, "added_cations_1e14_per_cm2": {"Gd": 5.44, "V": 1.81}, "method": "Learned potentials made this structure. NEP89 quenched the two films, and PET-MAD relaxed them, and then, with every mass set to 25 u, melted the middle of the stack at 5000 K, held it at 3200 K for 4.5 ps, cooled it to 1400 K in 9 ps and then to 100 K, and relaxed it. r²SCAN in VASP at 420 eV (PAW, Γ point, dipole correction) then relaxed it for up to 12 steps, towards 0.12 eV/Å. Atoms tagged 0 stayed where the potentials put them, and those tagged 2 moved as one body. A threshold shift is the vacuum step of a blank, which is the same stack with a layer of HfO₂, less this stack's. The learned potential is poor for open 4f shells, so it melted Y in place of Gd, and only the DFT relaxation tells the two apart. There Gd is trivalent, with its 4f electrons held in the core, so their levels are left out of the gap. Our DFT code has no PAW file of Eu, Gd or Yb with 4f in the core, so VASP calculated these cells. The undoped ones are our DFT code's.", "check_against_measurements": "This method missed its check: for six elements, differences between mean shifts were 0.32 V off, where 0.25 was allowed and predicting no change gives 0.44. That supports a large change's direction, and not its size. The other quantities are unchecked. Measured with Gd alone, in other stacks: about −0.35 V from a cap of unknown dose, though +0.11 V without the gate's silicon overlayer (Caraveo-Frescas et al., Applied Physics Letters, 2012). No measured shift was compared for V.", "limits": "There is no silicon channel, gate metal or fixed charge, and the layer was put at the interface by hand. The potentials have no explicit long-range electrostatics. PET-MAD's energies favour large dipoles more than r²SCAN's do, so it probably exaggerates differences between layers. The slab's free faces can set its gap. The melt's height is fixed by an assumed volume for each oxide, which the added thickness mostly repeats.", "note": "This is one small glass. Its step scatters from glass to glass by 0.6 to 1.2 V, depending on the layer, so only the mean of many is a prediction. A state's shares are of its weight inside VASP's PAW spheres, and another division would give other shares.", "zero_of_the_shifts": "The blank only adds HfO₂ to HfO₂, which should shift nothing, yet its vacuum step lies 0.26 ± 0.05 V from that of the stack with no layer, for an unknown cause. So the zero of these shifts is unsure by about that much, and those from the blank were mostly more negative than the measured ones.", "threshold_shift_of_all_cells_V": {"mean": -0.349, "standard_error": 0.066, "cells": 128, "mean_from_the_stack_with_no_layer": -0.084}, "r2SCAN": {"vacuum_step_hafnia_less_silica_eV": -1.542, "slab_gap_eV": 2.561, "highest_filled_state_shares": {"O": 0.92, "Si": 0.01, "Hf": 0.0, "Gd": 0.07, "V": 0.0}, "lowest_empty_state_shares": {"O": 0.18, "Si": 0.0, "Hf": 0.03, "Gd": 0.03, "V": 0.77}, "threshold_shift_V": 0.16, "largest_force_left_eV_per_angstrom": 0.901, "dopants": {"Gd": {"effective_coordination_number": 5.33, "oxygen_bond_angstrom": 2.31, "share_of_its_oxygens_on_Si": 0.52, "share_of_its_oxygens_on_Hf": 0.44}, "V": {"effective_coordination_number": 3.78, "oxygen_bond_angstrom": 1.718, "share_of_its_oxygens_on_Si": 0.12, "share_of_its_oxygens_on_Hf": 0.5}}, "Si_O_Si_bridges": 42, "oxygens_on_one_Si": 12, "O_O_bonds": 0}, "structure_from_the_learned_potentials": {"cell_angstrom": [10.5, 10.5, 29.0], "elements": "O O O O O O O O Si O Si O O O Si O Si O O Si O Si O O Si Si Si O O O Si O O O Si O Si O O O Si O O O O O O O O Si Si Si Si O Si O O O O Si O O Si O Si O Si O O O Si Si Hf O O Hf Hf O O O O Hf O O O O O Hf O Hf O O O O Hf O O Hf O Hf O Hf O O O O O O Hf O O O O Hf Hf Hf O Hf O O Hf O O O Hf O Hf O O O Hf Hf O O Hf O Hf O O O Hf O Hf O O O O Gd Gd O O O O Gd O O Gd O V O O V O O Gd Gd", "tags": "0010101011011011001010000001111001010101011010001010001011110011101010112121222212122121111211212112121222112222121121221121221221221121111212111111111111111111111111", "positions_angstrom": [[5.346, 7.885, 5.393], [6.791, 5.822, 5.794], [8.038, 1.838, 11.283], [0.037, 2.566, 6.609], [6.59, 6.553, 11.984], [3.437, 4.273, 8.028], [8.591, 3.591, 14.927], [1.665, 0.792, 5.641], [4.044, 8.836, 11.292], [10.049, 4.807, 9.396], [1.586, 2.216, 6.403], [7.615, 4.953, 10.135], [0.187, 8.684, 11.28], [2.336, 8.826, 7.139], [6.837, 0.86, 11.715], [1.804, 3.554, 9.808], [7.77, 0.373, 6.242], [4.191, 5.452, 5.77], [7.111, 4.063, 12.642], [1.474, 7.513, 7.616], [2.902, 1.314, 12.382], [8.383, 5.905, 6.063], [7.542, 0.557, 7.837], [5.347, 9.317, 7.59], [9.937, 8.491, 5.853], [5.214, 8.133, 8.704], [2.143, 9.734, 5.778], [2.867, 3.78, 15.387], [6.412, 0.138, 10.329], [4.381, 7.887, 10.012], [9.382, 1.117, 10.642], [5.153, 6.782, 7.789], [8.458, 3.424, 7.929], [0.113, 3.77, 11.744], [2.932, 2.97, 8.843], [3.806, 10.283, 10.578], [5.375, 6.476, 6.192], [7.689, 8.293, 14.59], [8.534, 5.994, 7.688], [2.555, 8.293, 11.69], [9.028, 3.075, 6.431], [7.443, 10.432, 12.926], [9.079, 5.764, 12.445], [8.937, 9.77, 5.943], [1.097, 6.163, 11.413], [9.098, 7.178, 5.316], [3.725, 9.862, 5.337], [1.899, 6.135, 6.836], [10.076, 2.183, 9.638], [8.52, 4.809, 8.799], [7.424, 10.042, 9.178], [2.922, 4.879, 6.597], [5.168, 9.394, 5.961], [10.449, 7.977, 7.308], [8.277, 9.77, 14.152], [0.84, 8.941, 5.074], [6.854, 8.499, 9.124], [5.375, 1.522, 12.121], [10.408, 0.906, 11.816], [0.254, 3.552, 10.132], [6.382, 10.398, 5.528], [2.355, 1.893, 7.79], [1.275, 7.659, 10.802], [3.978, 2.281, 9.896], [7.123, 4.034, 14.274], [8.192, 1.866, 5.734], [3.983, 1.272, 11.178], [2.261, 3.598, 5.805], [1.632, 7.421, 9.226], [8.988, 4.465, 5.579], [0.126, 5.272, 12.309], [7.573, 5.353, 11.736], [3.529, 2.556, 23.501], [7.119, 5.584, 14.811], [2.24, 4.309, 23.871], [7.331, 8.656, 16.713], [0.863, 4.308, 22.401], [10.241, 9.558, 22.104], [7.521, 6.051, 21.91], [7.515, 9.553, 21.91], [0.936, 9.484, 18.287], [3.525, 9.556, 23.501], [7.152, 7.074, 17.812], [4.994, 6.057, 22.103], [4.679, 7.806, 23.922], [6.711, 4.364, 20.131], [2.267, 9.556, 21.918], [2.595, 2.565, 19.789], [10.331, 1.138, 16.725], [1.629, 2.481, 16.475], [5.325, 8.367, 15.88], [7.485, 7.805, 23.862], [6.189, 0.828, 20.192], [9.912, 7.578, 16.512], [0.862, 7.809, 22.403], [8.7, 0.76, 20.014], [2.234, 0.806, 23.872], [2.486, 9.401, 19.756], [1.036, 7.843, 20.277], [3.531, 6.056, 23.499], [3.32, 2.127, 17.702], [6.114, 4.308, 22.396], [1.012, 2.481, 18.508], [9.926, 7.809, 23.926], [4.681, 4.307, 23.923], [2.237, 7.809, 23.874], [0.275, 4.148, 16.537], [9.14, 5.73, 18.803], [8.774, 9.556, 23.493], [2.271, 6.06, 21.917], [10.243, 2.559, 22.105], [4.99, 9.558, 22.106], [1.04, 4.28, 20.298], [8.776, 2.557, 23.494], [4.896, 0.851, 18.255], [0.002, 4.349, 18.53], [4.677, 0.808, 23.925], [10.244, 0.758, 18.778], [7.484, 0.809, 23.858], [9.924, 0.807, 23.922], [10.195, 7.658, 18.639], [6.269, 7.898, 20.308], [7.487, 4.31, 23.871], [3.55, 4.301, 19.666], [6.107, 0.808, 22.393], [7.518, 2.565, 21.91], [7.506, 9.535, 19.777], [10.246, 6.059, 22.11], [9.928, 4.306, 23.924], [1.091, 0.709, 20.284], [0.86, 0.808, 22.401], [8.775, 6.055, 23.496], [8.968, 2.823, 18.475], [6.325, 9.826, 18.042], [6.11, 7.808, 22.392], [3.532, 7.723, 19.697], [2.547, 6.03, 19.86], [3.626, 0.738, 19.858], [8.886, 9.483, 18.081], [2.269, 2.554, 21.919], [7.373, 6.315, 19.706], [4.991, 2.558, 22.105], [7.401, 2.479, 19.743], [6.425, 2.176, 17.958], [3.67, 6.249, 14.296], [3.598, 9.637, 17.796], [2.564, 9.059, 15.268], [0.501, 9.634, 16.009], [9.447, 5.678, 15.298], [3.309, 4.057, 12.898], [8.9, 10.278, 9.836], [4.919, 8.849, 12.598], [7.909, 0.04, 15.569], [8.024, 2.065, 16.371], [9.911, 9.7, 14.082], [1.964, 1.188, 15.058], [5.765, 7.234, 13.801], [4.646, 0.503, 15.856], [3.984, 9.444, 16.123], [6.099, 2.92, 14.852], [8.775, 7.877, 20.048], [2.66, 4.956, 14.09], [0.766, 5.341, 13.848], [1.193, 6.1, 18.353], [1.187, 10.115, 12.63], [4.008, 2.092, 14.19]]}, "structure_after_r2SCAN": {"cell_angstrom": [10.5, 10.5, 29.0], "elements": "O O O O O O O O Si O Si O O O Si O Si O O Si O Si O O Si Si Si O O O Si O O O Si O Si O O O Si O O O O O O O O Si Si Si Si O Si O O O O Si O O Si O Si O Si O O O Si Si Hf O O Hf Hf O O O O Hf O O O O O Hf O Hf O O O O Hf O O Hf O Hf O Hf O O O O O O Hf O O O O Hf Hf Hf O Hf O O Hf O O O Hf O Hf O O O Hf Hf O O Hf O Hf O O O Hf O Hf O O O O Gd Gd O O O O Gd O O Gd O V O O V O O Gd Gd", "tags": "0010101011011011001010000001111001010101011010001010001011110011101010112121222212122121111211212112121222112222121121221121221221221121111212111111111111111111111111", "positions_angstrom": [[5.346, 7.885, 5.393], [6.791, 5.822, 5.794], [7.699, 1.933, 11.26], [0.037, 2.566, 6.609], [6.222, 6.586, 11.824], [3.437, 4.273, 8.028], [8.073, 3.635, 14.81], [1.665, 0.792, 5.641], [3.796, 8.866, 11.247], [10.028, 4.79, 9.404], [1.586, 2.216, 6.403], [7.531, 4.973, 10.074], [0.34, 9.134, 10.906], [2.336, 8.826, 7.139], [6.542, 0.861, 11.617], [1.759, 3.505, 9.814], [7.77, 0.373, 6.242], [4.191, 5.452, 5.77], [6.646, 4.106, 12.494], [1.474, 7.513, 7.616], [2.588, 1.583, 12.32], [8.383, 5.905, 6.063], [7.542, 0.557, 7.837], [5.347, 9.317, 7.59], [9.937, 8.491, 5.853], [5.214, 8.133, 8.704], [2.143, 9.734, 5.778], [2.245, 3.949, 15.37], [6.115, 0.206, 10.186], [4.242, 8.057, 9.922], [9.121, 1.214, 10.816], [5.153, 6.782, 7.789], [8.458, 3.424, 7.929], [0.043, 3.918, 11.786], [2.932, 2.97, 8.843], [3.303, 10.33, 10.707], [5.375, 6.476, 6.192], [7.277, 8.238, 14.432], [8.534, 5.994, 7.688], [2.472, 8.021, 11.71], [9.028, 3.075, 6.431], [7.205, 10.356, 12.716], [8.664, 5.718, 12.484], [8.937, 9.77, 5.943], [0.473, 6.462, 11.338], [9.098, 7.178, 5.316], [3.725, 9.862, 5.337], [1.899, 6.135, 6.836], [9.972, 2.187, 9.833], [8.52, 4.809, 8.799], [7.286, 10.089, 9.187], [2.922, 4.879, 6.597], [5.168, 9.394, 5.961], [10.449, 7.977, 7.308], [7.933, 9.693, 13.991], [0.84, 8.941, 5.074], [6.816, 8.506, 9.18], [5.099, 1.461, 12.136], [9.99, 1.05, 12.126], [0.22, 3.562, 10.196], [6.382, 10.398, 5.528], [2.355, 1.893, 7.79], [1.161, 7.781, 10.702], [3.941, 2.267, 9.898], [6.646, 4.074, 14.118], [8.192, 1.866, 5.734], [3.733, 1.324, 11.198], [2.261, 3.598, 5.805], [1.627, 7.359, 9.208], [8.988, 4.465, 5.579], [-0.242, 5.419, 12.281], [7.21, 5.38, 11.627], [2.678, 2.742, 23.314], [6.574, 5.608, 14.68], [1.389, 4.495, 23.684], [6.857, 8.76, 16.558], [0.013, 4.494, 22.214], [9.39, 9.744, 21.917], [6.67, 6.237, 21.723], [6.665, 9.739, 21.722], [0.209, 9.661, 18.149], [2.675, 9.742, 23.314], [6.421, 7.249, 17.671], [4.144, 6.243, 21.916], [3.829, 7.992, 23.735], [5.912, 4.534, 19.953], [1.417, 9.742, 21.731], [1.824, 2.691, 19.632], [9.686, 1.297, 16.589], [0.922, 2.674, 16.37], [4.884, 8.576, 15.642], [6.635, 7.991, 23.675], [5.368, 1.012, 20.006], [9.022, 7.78, 16.466], [0.012, 7.995, 22.216], [7.886, 0.964, 19.841], [1.384, 0.992, 23.685], [1.693, 9.558, 19.62], [0.227, 8.019, 20.13], [2.68, 6.242, 23.312], [2.581, 2.254, 17.569], [5.264, 4.494, 22.209], [0.262, 2.678, 18.361], [9.075, 7.995, 23.739], [3.831, 4.493, 23.736], [1.387, 7.995, 23.687], [-0.384, 4.348, 16.406], [8.358, 5.886, 18.707], [7.923, 9.742, 23.306], [1.42, 6.246, 21.73], [9.393, 2.745, 21.918], [4.139, 9.745, 21.919], [0.204, 4.494, 20.136], [7.925, 2.744, 23.307], [4.187, 0.955, 18.094], [-0.782, 4.523, 18.371], [3.826, 0.994, 23.738], [9.459, 0.934, 18.632], [6.633, 0.995, 23.671], [9.074, 0.993, 23.735], [9.399, 7.821, 18.53], [5.463, 8.082, 20.126], [6.636, 4.496, 23.684], [2.705, 4.459, 19.507], [5.256, 0.994, 22.206], [6.667, 2.751, 21.723], [6.719, 9.705, 19.614], [9.396, 6.245, 21.922], [9.078, 4.492, 23.737], [0.279, 0.911, 20.121], [0.01, 0.994, 22.214], [7.925, 6.241, 23.309], [8.213, 2.977, 18.305], [5.679, 10.012, 17.829], [5.259, 7.994, 22.205], [2.707, 7.889, 19.522], [1.721, 6.195, 19.694], [2.817, 0.834, 19.65], [8.177, 9.673, 18.03], [1.418, 2.74, 21.732], [6.576, 6.488, 19.538], [4.141, 2.745, 21.918], [6.61, 2.657, 19.551], [5.655, 2.331, 17.786], [3.19, 6.489, 14.526], [2.898, 9.742, 17.484], [2.162, 9.289, 14.826], [0.137, 9.902, 15.863], [8.829, 5.894, 15.109], [3.002, 4.377, 12.967], [8.658, 10.368, 10.013], [4.722, 9.009, 12.508], [7.481, 0.03, 15.351], [7.32, 2.086, 16.196], [9.562, 9.565, 13.973], [1.349, 1.317, 15.011], [5.293, 7.257, 13.676], [4.141, 0.705, 15.741], [3.5, 9.601, 15.865], [5.598, 3.003, 14.728], [7.962, 8.043, 19.918], [2.203, 5.214, 14.144], [0.37, 5.624, 13.812], [0.384, 6.294, 18.193], [1.032, 10.292, 12.6], [3.478, 2.324, 14.211]]}, "run_times": ["melt and quench of 2 cells with the learned potential PET-MAD, 64 runs (166 atoms): 2,123 to 7,068 s each on 4 vCPUs (AMD EPYC, Intel Xeon).", "r²SCAN relaxation in VASP, 128 runs (166 atoms): 1,186 to 7,533 s each on 16 vCPUs (AMD EPYC, Intel Xeon).", "HSE06 single point in VASP, 4 runs (166 atoms): 1,596 to 2,105 s each on 16 vCPUs (AMD EPYC)."]}